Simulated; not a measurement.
{"formula": "KLiHgTe2", "space_group": "I-4m2", "property": "effective masses", "method": {"name": "r²SCAN+rVV10 without spin–orbit coupling or phonons, as the bare bands' conductivity masses, averaged over each edge's carriers at 300 K", "program": "The DFT code and BoltzTraP2 26.3.1", "known_error": "In our tests against HSE06 with spin–orbit coupling, r²SCAN's mean masses were 8% off for the electrons of 12 semiconductors and 13% off for the holes of nine, which were mostly too light."}, "notes": ["A carrier's mass is the harmonic mean over directions.", "The distance to the next band is the least at one k-point, among the states within 0.1 eV of the edge.", "Spin–orbit coupling on its heavy atoms can change the masses markedly.", "The remaining notes are on the crystal's structure and ground state.", "Without spin–orbit coupling, a narrow gap in r²SCAN+rVV10 of a compound of Sb, Te, Hg or Tl can be too wide as well as too narrow.", "With spin–orbit coupling a gap in r²SCAN+rVV10 is usually too narrow, so it needn't be nearer the real one than the gap without."], "structure": {"cell": {"a": 4.499, "c": 15.027}, "sites": [["K", "2a", 0, 0, 0], ["Li", "2c", 0, 0.5, 0.25], ["Hg", "2d", 0, 0.5, 0.75], ["Te", "4e", 0, 0, 0.3674]], "relaxed_in": "r²SCAN+rVV10", "starting_structure": "a calculated one from the Alexandria database"}, "values": {"electron_mass_mₑ": 0.15, "electron_masses_by_direction_mₑ": {"in the ab plane": 0.18, "along c": 0.11}, "electron_density_of_states_mass_mₑ": 0.14, "effective_density_of_conduction_states_at_300_K_per_cm3": 1.4e+18, "conduction_bottom_at": "Γ", "distance_to_the_next_conduction_band_eV": 2.12, "hole_mass_mₑ": 0.5, "hole_masses_by_direction_mₑ": {"in the ab plane": 1.2, "along c": 0.23}, "hole_density_of_states_mass_mₑ": 1.5, "effective_density_of_valence_states_at_300_K_per_cm3": 4.6e+19, "valence_top_at": "Γ", "distance_to_the_next_valence_band_eV": 0.0}, "ground_state": {"method": "r²SCAN+rVV10", "program": "dft", "energy_above_hull_meV_per_atom": 0, "magnetic_order": "none"}, "run_times": {"this_property": ["r²SCAN+rVV10 single point with band energies, 2 runs (5 atoms, 147 k-points): 11 s (bands at 48 k-points) and 36 s (bands at 157 k-points) on 4 vCPUs (Intel Xeon).", "r²SCAN+rVV10 single point with band energies, 4 runs (5 atoms, 147 k-points): from 10 s (bands at 320 k-points) to 14 s (bands at 247 k-points) on 16 vCPUs (Intel Xeon), summing to 47 s.", "BoltzTraP2, band interpolation and Boltzmann transport (5 atoms, 4 bands, 669 irreducible k-points): 22 s on 4 vCPUs (AMD EPYC).", "Together these used 17 vCPU-minutes."]}}